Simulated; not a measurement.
{"step": "Si–Si + H₂ → Si–H + H–Si", "site": "a vacancy of O", "place": "0.5 Å into the amorphous SiO₂ from interface 1, the upper (110) face of Si under SiO₂", "stack": "HfO₂/SiO₂ on Si(110)", "series": ["the reactions of one O vacancy (at O100, a vacancy of O) in a stack of HfO₂/SiO₂ on Si(110), by the reagent", "the step Si–Si + H₂ → Si–H + H–Si, at the O vacancy of amorphous SiO₂ in a stack of HfO₂/SiO₂ on Si(110), by its depth at interface 1, the upper (110) face of Si under SiO₂"], "model": "The clean cell has 290 atoms and is 10.9 × 11.5 Å in the plane. It repeats 15 Å of Si, 5 Å of amorphous SiO₂, 10 Å of amorphous HfO₂ and 5 Å of amorphous SiO₂, with no vacuum. The cell is a periodic stack of 15 Å of Si(110), at its own r²SCAN lattice in the plane, and 10 Å of amorphous HfO₂, of about 8.9 g/cm³, with 5 Å of amorphous SiO₂ between them on each side. The channel's two faces have 20 Si–O and 4 Si–H bonds. The film has just enough oxygen to close every shell. The learned potentials NEP89 and PET-MAD melted the film and cooled it over about 160 ps, with restraints that kept the faces' chosen bonds, the layers and a small dipole, and kept it from crystallising. It was chosen from several such quenches for a clean gap and a weak field in the channel, in r²SCAN. r²SCAN made and undid 24 defects in it, to let it settle, and relaxed its atoms and its period. A real interface has many local structures, and this is only one model.", "method": "Plane-wave PAW DFT in our DFT code, with waves that fade out about a cutoff of 510 eV and end at 561, the one k-point (¼, ¼, ¼) and 0.01 eV of Gaussian smearing. A model of springs sketched routes for this step, with its possible partners and the sides from which they meet. A learned potential followed those, and proposed 4 routes. The meta-GGA r²SCAN took a single point at each one's top, and relaxed the ends of each, with all atoms free in a fixed lattice. It ran a climbing-image nudged elastic band of five inner images on 1 of them. The screened hybrid HSE06 then relaxed that route's ends and band again. The values in the double range-separated hybrid HISS are single points on HSE06's structures. The values in r²SCAN+rVV10 and the GGA RPBE are single points on r²SCAN's structures. The periodic images of each stage's fitted dipole are removed by this study's own model of layered dielectrics. Every functional's start, top and end were solved with a search for lower electronic states. This is one step at one site of one model, and another mechanism can be lower. The energies have no vibrations, tunnelling or temperature.", "known_errors": "Against 10 measured activation energies of H₂'s reaction with dangling bonds and of the H's loss, with zero-point terms, HSE06 was 0.35 eV off on average (16% of their size). That missed our marks, but beat predicting no change between like cases. The others' mean misses were: HISS 0.36 eV (17%), r²SCAN 0.39 eV (18%). At the Si and Ge of a channel, its barriers counted from H₂ in the gas were on average 0.33 eV too low (21%), and its energies to free an H atom 0.48 eV too high (18%). Some of the measured barriers count from H₂ dissolved in the oxide, which could move that first error by 0.1 eV (6%) either way. Those are all in Si, SiGe, SiC or SiO₂, and no other material's, passivant's or step's energy was checked. In 162 cases drawn at random, a wider search from another seed found a top over 0.1 eV lower in r²SCAN for 11, by up to 1.05 eV (65% of its barrier). In 124 cases, VASP's r²SCAN barrier on the same structures differed by 0.01 eV on average (0.9%). A site alone was relaxed once from the clean stack's structure, with no search for lower forms. ", "conventions": "The reaction energy is the end's less the start's. Each is this route's own local minimum, with the reactants or the products side by side, and their lowest form can lie well under it. Atoms keep their numbers in the clean stack, but for added ones and the site's own H, which follow those, and z runs across the layers. Each near atom is given in one periodic image, so a bond may cross the cell's edge. An IAO charge is an atom's charge in our DFT code's intrinsic atomic orbitals.", "bonds_in_HSE06": {"broken": ["Si88–Si175", "H291–H292"], "formed": ["Si88–H291", "Si175–H292"]}, "barrier_eV": {"HSE06": 1.27, "HISS": 1.42, "r²SCAN": 1.18, "r²SCAN+rVV10": 1.17, "RPBE": 1.09}, "reverse_barrier_eV": {"HSE06": 1.97, "HISS": 2.19, "r²SCAN": 1.91, "r²SCAN+rVV10": 1.89, "RPBE": 1.78}, "reaction_energy_eV": {"HSE06": -0.7, "HISS": -0.77, "r²SCAN": -0.73, "r²SCAN+rVV10": -0.71, "RPBE": -0.69}, "eV over the neutral site alone and H₂ in the gas": {"start": {"HSE06": 0.81, "HISS": 0.78, "r²SCAN": 0.81, "r²SCAN+rVV10": 0.72, "RPBE": 1.14}, "top": {"HSE06": 2.08, "HISS": 2.2, "r²SCAN": 1.99, "r²SCAN+rVV10": 1.89, "RPBE": 2.22}, "end": {"HSE06": 0.11, "HISS": 0.02, "r²SCAN": 0.08, "r²SCAN+rVV10": 0.01, "RPBE": 0.44}}, "agreement_of_the_functionals": {"spread_of_the_barrier": "0.33 eV, or 26% of HSE06's barrier", "all_give_the_reaction_energy_one_sign": true}, "paths": {"HSE06": {"distance_along_it_angstrom": [0.0, 0.34, 1.51, 2.24, 2.96, 3.34, 4.21], "uncorrected_energy_eV": [0.0, 0.01, 0.45, 1.27, -0.21, -0.55, -0.7], "lengths_angstrom": {"Si88–Si175": [2.38, 2.38, 2.44, 2.65, 2.97, 3.19, 3.32], "Si88–H291": [2.67, 2.65, 2.38, 1.97, 1.51, 1.47, 1.46], "Si175–H292": [2.45, 2.46, 2.2, 1.74, 1.49, 1.47, 1.46], "H291–H292": [0.75, 0.75, 0.77, 1.01, 1.61, 1.79, 2.01]}}, "r²SCAN": {"distance_along_it_angstrom": [0.0, 0.69, 1.56, 2.28, 3.01, 3.68, 4.27], "uncorrected_energy_eV": [0.0, 0.04, 0.41, 1.18, -0.27, -0.69, -0.73], "lengths_angstrom": {"Si88–Si175": [2.38, 2.39, 2.44, 2.66, 2.98, 3.28, 3.32], "Si88–H291": [2.67, 2.6, 2.39, 1.98, 1.51, 1.47, 1.47], "Si175–H292": [2.46, 2.47, 2.2, 1.75, 1.49, 1.46, 1.46], "H291–H292": [0.75, 0.75, 0.77, 1.01, 1.61, 1.89, 1.99]}}}, "hydrogen's_vibrations_in_r²SCAN": {"moving_atoms_with_all_others_held": ["H291", "H292"], "harmonic_modes_per_cm": {"start": [292, 356, 510, 525, 787, 4291], "top": ["1092i", 435, 945, 1040, 1572, 1873], "end": [497, 738, 823, 927, 2268, 2340], "H₂ in the gas": [4437]}, "zero_point_energy_to_add_eV": {"barrier": {"H": -0.056, "D": -0.039}, "top_over_H₂_in_the_gas": {"H": 0.09, "D": 0.06}, "reverse_barrier": {"H": -0.107, "D": -0.076}, "reaction_energy": {"H": 0.052, "D": 0.036}}}, "rates": {"about": "Estimates as (kT/h) exp(−barrier/kT), with any zero-point term above, and with no entropy or tunnelling. They are for atoms that already lie as at that end, so the supply of a reactant isn't in them. A barrier under 0.15 eV has none, nor has a path with no top between its ends, or an end that is held or that lies over a dip. The isotope ratio is from the harmonic partition functions of the modes above. An error of 0.1 eV is a factor of 18 at 125 °C, and of 6 at 400 °C.", "forward at 125 °C": {"log10_per_second": {"HSE06": -2.4, "HISS": -4.3, "r²SCAN": -1.3, "r²SCAN+rVV10": -1.2, "RPBE": -0.2}, "spread_in_decades": 4.1, "rate_over_that_with_D_for_every_moving_H": 2.6}, "forward at 400 °C": {"log10_per_second": {"HSE06": 4.1, "HISS": 2.9, "r²SCAN": 4.7, "r²SCAN+rVV10": 4.8, "RPBE": 5.4}, "spread_in_decades": 2.5, "rate_over_that_with_D_for_every_moving_H": 2.2}, "reverse at 125 °C": {"log10_per_second": {"HSE06": -10.7, "HISS": -13.4, "r²SCAN": -9.9, "r²SCAN+rVV10": -9.7, "RPBE": -8.3}, "spread_in_decades": 5.1, "rate_over_that_with_D_for_every_moving_H": 2.7}, "reverse at 400 °C": {"log10_per_second": {"HSE06": -0.8, "HISS": -2.4, "r²SCAN": -0.4, "r²SCAN+rVV10": -0.2, "RPBE": 0.6}, "spread_in_decades": 3.0, "rate_over_that_with_D_for_every_moving_H": 2.0}}, "electrons_in_HSE06": {"gap of Si, eV": 1.13, "start": {"iao_charges": {"H291": -0.03, "H292": 0.06, "Si175": 1.44, "Si88": -0.18}}, "top": {"iao_charges": {"H291": 0.07, "H292": -0.09, "Si175": 1.56, "Si88": -0.2}}, "end": {"iao_charges": {"H291": -0.12, "H292": -0.18, "Si175": 1.53, "Si88": 0.06}}}, "ends_in_HSE06": {"start": [{"atom": "H291", "bonds_angstrom": {"H292": 0.749}}, {"atom": "H292", "bonds_angstrom": {"H291": 0.749}}, {"atom": "Si175", "bonds_angstrom": {"O189": 1.596, "O209": 1.625, "O167": 1.641, "Si88": 2.375}, "bond_angles_degrees": [99.1, 100.4, 102.9, 105.9, 112.5, 135.8]}, {"atom": "Si88", "bonds_angstrom": {"Si93": 2.354, "Si73": 2.365, "Si95": 2.375, "Si175": 2.375}, "bond_angles_degrees": [102.3, 105.4, 106.4, 108.1, 112.6, 120.8]}], "end": [{"atom": "H291", "bonds_angstrom": {"Si88": 1.464}}, {"atom": "H292", "bonds_angstrom": {"Si175": 1.461}}, {"atom": "Si175", "bonds_angstrom": {"H292": 1.461, "O189": 1.601, "O167": 1.632, "O209": 1.635}, "bond_angles_degrees": [103.6, 104.0, 107.7, 111.9, 112.5, 116.0]}, {"atom": "Si88", "bonds_angstrom": {"H291": 1.464, "Si93": 2.309, "Si73": 2.329, "Si95": 2.347}, "bond_angles_degrees": [92.3, 101.7, 110.6, 113.6, 115.3, 121.4]}]}, "near_atoms_in_HSE06_angstrom": {"start": {"H292": [0.29, 0.25, -0.14], "H291": [-0.05, 0.13, -0.79], "Si175": [-1.62, -0.61, 1.14], "O167": [-0.08, -0.75, 1.69], "O99": [0.88, 2.37, 0.15], "O101": [1.45, -2.29, 0.42], "Si87": [1.44, 1.95, -1.38], "O189": [-2.12, 0.65, 1.98], "Si89": [1.66, -2.07, -1.21], "Si94": [2.72, 0.0, -1.39], "O209": [-2.31, -1.99, 1.63], "Si88": [-2.66, -0.41, -0.99], "Si212": [0.82, -2.08, 1.86], "H106": [3.42, 0.26, -0.13], "Si73": [-1.35, -0.28, -2.96], "Si76": [-0.1, 1.71, -3.06], "Si78": [0.04, -2.18, -2.93], "Si125": [-1.67, -3.48, 1.67], "O272": [-0.13, -3.37, 2.14], "Si228": [-2.07, 1.39, 3.4], "Si93": [-4.16, 1.39, -0.79], "Si95": [-3.97, -2.38, -1.1], "O161": [-4.67, -0.4, 2.69], "O105": [-5.18, 1.01, 0.48], "O107": [-4.7, -2.74, 0.33], "Si82": [-5.25, 1.58, -2.94]}, "top, those over 0.1 Å from the start": {"H292": [0.0, 0.0, 0.0], "H291": [-0.93, -0.04, -0.39], "Si175": [-1.23, -0.51, 1.12], "O167": [0.03, -0.79, 2.14], "O99": [0.77, 2.34, 0.19], "O101": [1.29, -2.24, 0.46], "Si87": [1.32, 1.91, -1.34], "O189": [-1.96, 0.67, 1.9], "Si89": [1.55, -2.08, -1.17], "Si94": [2.61, -0.02, -1.32], "O209": [-1.88, -1.99, 1.03], "Si88": [-2.76, -0.32, -1.05], "Si212": [0.87, -2.16, 2.0], "H106": [3.3, 0.22, -0.06], "Si73": [-1.46, -0.28, -3.0], "Si125": [-1.55, -3.5, 1.53], "O272": [-0.08, -3.48, 2.21], "Si228": [-1.98, 1.38, 3.35], "Si93": [-4.25, 1.44, -0.83], "Si82": [-5.35, 1.6, -2.95]}, "end, those over 0.1 Å from the start": {"H292": [-0.13, 0.02, 0.11], "H291": [-2.12, 0.08, -0.17], "Si175": [-0.87, -0.48, 1.27], "O167": [0.21, -0.88, 2.42], "O99": [0.76, 2.36, 0.21], "O101": [1.34, -2.21, 0.52], "Si87": [1.28, 1.91, -1.33], "O189": [-1.83, 0.58, 2.0], "Si89": [1.52, -2.07, -1.12], "Si94": [2.57, -0.01, -1.33], "O209": [-1.65, -1.88, 0.95], "Si88": [-2.98, -0.29, -1.3], "Si212": [0.97, -2.26, 2.08], "H106": [3.32, 0.22, -0.09], "Si73": [-1.47, -0.27, -3.07], "Si76": [-0.23, 1.72, -3.05], "Si78": [-0.08, -2.17, -2.9], "Si125": [-1.5, -3.4, 1.49], "O272": [-0.04, -3.54, 2.19], "Si228": [-1.95, 1.37, 3.39], "Si93": [-4.41, 1.49, -0.91], "Si82": [-5.48, 1.64, -3.01]}}, "run_times": ["r²SCAN relaxation in our DFT code (290 atoms): 198 s on 16 vCPUs (AMD EPYC).", "r²SCAN single point with a search for lower states in our DFT code, 5 runs (289 to 291 atoms): 184 to 847 s each on 32 vCPUs (AMD EPYC, Intel Xeon).", "sketches of the reaction's routes from a model of springs: 3 s on 2 vCPUs (AMD EPYC).", "searches for saddles and their ends with a learned potential, and not DFT (291 atoms): 64 s on one shared H100.", "r²SCAN single point in our DFT code, 4 runs (291 atoms): 83 to 310 s each on 16 vCPUs (AMD EPYC, Intel Xeon).", "r²SCAN relaxation of a reaction's end in our DFT code, 9 runs (289 to 291 atoms): 211 to 450 s each on 16 vCPUs (AMD EPYC, Intel Xeon).", "r²SCAN elastic band in our DFT code (291 atoms): 714 s on 32 vCPUs (AMD EPYC).", "HSE06 relaxation in our DFT code (290 atoms): 464 s on 32 vCPUs (AMD EPYC).", "HSE06 single point with a search for lower states in our DFT code (290 atoms): 86 s on one H200.", "HSE06 relaxation of a reaction's end in our DFT code, 3 runs (289 to 291 atoms): 516 to 1,112 s each on 32 vCPUs (AMD EPYC 9755, Intel Xeon).", "HSE06 elastic band in our DFT code (291 atoms): 3,468 s on 60 vCPUs (AMD EPYC).", "HSE06 single point with a search for lower states in our DFT code, 4 runs (289 to 291 atoms): 1,077 to 3,037 s each on 60 vCPUs (AMD EPYC, Intel Xeon).", "HISS single point with a search for lower states in our DFT code, 4 runs (289 to 291 atoms): 1,619 to 3,258 s each on 60 vCPUs (Intel Xeon).", "HISS single point with a search for lower states in our DFT code (290 atoms): 100 s on one H200.", "RPBE single point with a search for lower states in our DFT code, 5 runs (289 to 291 atoms): 90 to 346 s each on 32 vCPUs (AMD EPYC, Intel Xeon).", "r²SCAN+rVV10 single point with a search for lower states in our DFT code, 5 runs (289 to 291 atoms): 112 to 196 s each on 32 vCPUs (AMD EPYC, Intel Xeon).", "r²SCAN displacements of hydrogen in our DFT code, 3 runs (291 atoms): 535 to 976 s each on 16 vCPUs (AMD EPYC, Intel Xeon)."]}